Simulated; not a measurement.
{"formula": "BaS2O7", "space_group": "P-1", "property": "point defect", "of": {"defect": "N on O's site", "site": ["O", "2i", 0.1736, 0.5161, 0.8345]}, "method": {"name": "HSE06 supercell at one k-point, with the atoms held where r²SCAN left them after a search in PBEsol, and corrected for its size", "program": "VASP 6.6.1, with our DFT code for the band gap and the permittivities, and pydefect 0.10.1 for the correction"}, "notes": ["Charges from +1 to −1 were calculated, in a supercell of 60 atoms whose images lie 10.8 Å apart. There, at one mean-value k-point, away from Γ, VASP relaxed eleven defect structures with PBEsol, and then, with r²SCAN, the best at each charge that the defect held. A relaxation stops, often at its first step in the second functional, once it is predicted to gain under 4 meV more in the first or 8 meV in the second, and that gain is counted. One that runs out of steps may have up to 50 meV left. The size correction (after Kumagai and Oba) uses a static permittivity of 4.4 to 7.7 by axis. Of three sites it is on the one that is lowest at a charge of −1, by 1.07 and 1.22 eV in PBEsol. Its other charges were started only there, and on another site its levels may differ. Of the seven sites that O has, only three were calculated.", "Only the nearest neighbours are listed, so longer bonds may be left out.", "The remaining notes are on the crystal's structure and ground state.", "The gap in r²SCAN is typically 20 to 30% too narrow, by our tests."], "caution": "Some of these results are doubtful; see the notes after them.", "structure": {"cell": {"a": 5.202, "b": 8.038, "c": 10.257, "alpha": 99.65, "beta": 103.44, "gamma": 108.95}, "sites": [["Ba", "1a", 0, 0, 0], ["Ba", "1h", 0.5, 0.5, 0.5], ["S", "2i", -0.007, 0.6942, 0.2783], ["S", "2i", 0.1703, 0.6917, 0.7803], ["O", "2i", 0.0018, 0.8039, 0.18], ["O", "2i", 0.195, 0.2939, 0.6408], ["O", "2i", -0.1075, 0.7036, 0.7744], ["O", "2i", 0.1736, 0.5161, 0.8345], ["O", "2i", 0.2658, 0.6976, 0.3536], ["O", "2i", 0.2116, 0.6646, 0.6448], ["O", "2i", 0.3993, 0.8399, 0.8903]], "relaxed_in": "r²SCAN", "starting_structure": "a guess, made by putting other elements into another crystal's structure, and relaxing or resizing it with learned potentials"}, "values": {"host_band_gap_eV": 7.02, "stable_charges": [1, 0, -1], "transition_levels": [{"charges": "+1/0", "above_valence_band_eV": 0.51, "below_conduction_band_eV": 6.52}, {"charges": "0/-1", "above_valence_band_eV": 2.41, "below_conduction_band_eV": 4.61}]}, "ground_state": {"method": "r²SCAN", "program": "our DFT code", "energy_above_hull_meV_per_atom": 14, "magnetic_order": "none"}, "notes_on_the_results": {"notes": ["VASP then ran HSE06 on three of the defect's structures and on the perfect cell, with the atoms held. Those are the states that were stable in r²SCAN or might become so, and the hybrid hasn't tested any other charge. The valence-band top is the perfect cell's highest level, moved by r²SCAN's step from its k-point to the true top, and the gap of 7.0 eV is HSE06's by our DFT code.", "As the Fermi level rises through the gap, the defect's charge goes from +1 to 0, then −1. (+1/0) lies 0.51 eV above the valence-band top and 6.52 eV below the conduction-band bottom. (0/−1) lies 2.41 eV above the valence-band top and 4.61 eV below the conduction-band bottom.", "Counting from the valence-band top, the study from r²SCAN's energies, in the same gap, has (+1/0) at 0.43 eV; (0/−1) at 2.51 eV.", "At a charge of −1, it has 2 S at 1.56 to 1.62 Å, where O had 2 S at 1.61 to 1.70 Å. At a charge of 0, with one unpaired electron and 66% of the atoms' spin on one N, it has 2 S at 1.67 Å, where O had 2 S at 1.61 to 1.70 Å. At a charge of +1, it has 1 O at 1.63 Å and 2 S at 1.66 to 1.77 Å, where O had 2 S at 1.61 to 1.70 Å, and lies 0.5 Å off the site.", "At a charge of +1, HSE06 leaves a force of 0.7 eV/Å, net of any in the perfect cell, on an atom, so that state might gain up to some tenths of an eV by relaxing.", "In the study in r²SCAN, the last hole at a charge of +1 is bound hardly more deeply, if at all, than one that traps itself in the perfect crystal, which gains 1.37 eV with its self-interaction avoided. So it may belong or pass to the host, and that charge may not be stable. HSE06 often makes so wide a gap too narrow, by a few tenths of an eV or, in the widest, by over 2 eV, so levels may lie further from one edge or both than is given, and one just inside the true gap may be missed.", "The remaining notes are on the crystal's structure and ground state.", "The crystal's relaxation moved far from the starting structure."], "on_the_method": {"known_error": "Only two deep acceptors' levels were checked, which were 0.06 and 0.13 eV deeper than measured."}}, "run_times": {"this_property": ["Our DFT code, r²SCAN single point (20 atoms, 30 k-points): 9 s on 4 vCPUs (AMD EPYC).", "Our DFT code, HSE06 single point with band energies (20 atoms, 18 k-points, bands at 3 k-points): 2.8 min on 16 vCPUs (Intel Xeon).", "Our DFT code, r²SCAN single point with band energies (20 atoms, 64 k-points, bands at 4 k-points): 19 s on 16 vCPUs (Intel Xeon).", "Our DFT code, r²SCAN DFPT Γ-point phonons, permittivity and Born charges with their ground state (20 atoms, 30 k-points, further k-points of its own for the field's response): 65 s on 16 vCPUs (AMD EPYC).", "pydefect, finite-size charge corrections, 12 runs: 1 to 3 s each on 4 vCPUs, summing to 23 s.", "Its runs, timed or not, include those on the perfect crystal, and the semilocal search for the defect's structures."]}}